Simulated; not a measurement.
{"formula": "K4Ce3PuS8", "space_group": "R-3m", "property": "orbital make-up of the electronic states", "method": {"name": "r²SCAN+rVV10, with Löwdin's projections of the states", "program": "our DFT code", "known_error": "In our tests on 61 crystals, our DFT code and VASP agreed within 0.05 eV on a centre and 1 point on a share nine times in ten, but another choice of orbitals often changes a share by 10 to 60% of itself, and typically moves a centre by 0.1 eV, or by 0.3 for an early metal's d and 0.7 for a metal's p."}, "notes": ["Our DFT code projects the states on free atoms' orbitals, made orthogonal by Löwdin's method, and our own script averages over energy, so counts and shares are approximate.", "A shell's centre is the mean energy of the middle 80% of its filled states, over all its element's atoms, and its marks are the means around their 10% and 90% points. Its count includes its share of the bonds, so a formally empty shell has one too.", "Energies are from the valence-band top, and states are counted down to −12 eV, or −17 for K 3p, Ce 5d, Pu 6d and S 3p. A shell may have gaps between its marks, so its centre is a mean and needn't be a level. Weight in a distant band can pull a mark far out, and the centre too.", "In reality the 5f states of Pu are much changed by spin–orbit coupling and by correlation, which are left out, so their figures are only a rough guide.", "The shares of the highest filled and the lowest empty state are means over any states that are degenerate with them. Those within 0.3 eV can differ, since a flatter band nearby can outweigh that state.", "The rest of the states lies in shells that aren't named, such as most elements' outer s, or in no orbital, as between the atoms. Most metals' empty p shells aren't projected on, so their neighbours' counts and shares take in part of that weight.", "The d shells of Ce and Pu are wide enough to take in part of the neighbours' states, so their weight in the filled states can be too high.", "These states are calculated without spin–orbit coupling, which would split Ce 4f, and could mix or swap the make-up of the band edges.", "The remaining notes are on the crystal's structure and ground state.", "r²SCAN leaves the 4f electron of trivalent Ce at the Fermi level, which can make an insulator a metal. A partly filled 4f shell has several states in r²SCAN, and a calculation can end in one that is up to 0.1 eV per atom above the lowest.", "A partly filled 5f shell has several states in r²SCAN, and a calculation can end in one that is up to 0.1 eV per atom above the lowest, with another gap and another ranking of the magnetic orders.", "r²SCAN puts the filled 5f levels of plutonium too high and the empty ones too low, so the real gap may be much wider than r²SCAN's.", "The ground state's two gaps alone don't show whether spin–orbit coupling has inverted the bands.", "r²SCAN+rVV10 can choose the wrong magnetic order, or give one to a crystal that really has none."], "caution": "The crystal's structure or ground state is in some doubt; see the notes after the results.", "values": {"filled_shells": {"K 3p": {"electrons_per_atom": 6.0, "centre_eV": -14.52, "lower_mark_eV": -14.7, "upper_mark_eV": -14.3}, "Ce 5d": {"electrons_per_atom": 1.7, "centre_eV": null, "lower_mark_eV": null, "upper_mark_eV": -2.9}, "Ce 4f": {"electrons_per_atom": 1.2, "centre_eV": -0.31, "lower_mark_eV": -2.6, "upper_mark_eV": 0.0}, "Pu 6d": {"electrons_per_atom": 2.0, "centre_eV": null, "lower_mark_eV": null, "upper_mark_eV": -3.0}, "Pu 5f": {"electrons_per_atom": 5.3, "centre_eV": -1.16, "lower_mark_eV": -2.7, "upper_mark_eV": -0.7}, "S 3p": {"electrons_per_atom": 4.8, "centre_eV": -3.14, "lower_mark_eV": -4.0, "upper_mark_eV": -2.4}}, "shares_within_0.3_eV_of_the_valence_band_top_percent": {"Ce 4f": 98}, "shares_within_0.3_eV_of_the_conduction_band_bottom_percent": {"Pu 5f": 85, "S 3p": 5, "Ce 4f": 5, "Ce 5d": 3, "the rest": 2}, "shares_of_the_highest_filled_state_percent": {"Ce 4f": 100}, "shares_of_the_lowest_empty_state_percent": {"Pu 5f": 90, "Ce 5d": 6, "S 3p": 2, "Ce 4f": 1, "the rest": 2}, "other_spins_edge_below_the_valence_band_top_eV": 0.05, "other_spins_edge_above_the_conduction_band_bottom_eV": 0.57, "top_and_bottom_have_opposite_spins": false}, "structure": {"cell": {"a": 8.391, "c": 21.728}, "sites": [["K", "3a", 0, 0, 0], ["K", "9e", 0.5, 0, 0], ["Ce", "9d", 0.5, 0, 0.5], ["Pu", "3b", 0, 0, 0.5], ["S", "6c", 0, 0, 0.2371], ["S", "18h", 0.164, 0.836, 0.5694]], "relaxed_in": "r²SCAN+rVV10", "starting_structure": "a calculated one from the Alexandria database"}, "ground_state": {"method": "r²SCAN+rVV10", "program": "our DFT code", "energy_above_hull_meV_per_atom": 0, "magnetic_order": "ferrimagnetic"}, "notes_on_the_results": {"notes": ["Part of Ce 5d lies far down, among the s bands, which pull its lower mark down to −12.7 eV, and can pull its centre too, which comes out at −4.41 eV, so neither is given as a value.", "Part of Pu 6d lies far down, among the s bands, which pull its lower mark down to −12.8 eV, and can pull its centre too, which comes out at −5.28 eV, so neither is given as a value.", "The highest energy at which K 3p holds most of the states is −14.38 eV, and the next band begins 1.00 eV above that.", "The remaining notes are on the crystal's structure and ground state.", "The ground state's moments on plutonium are the spins alone, without the orbital moments that spin–orbit coupling brings. The real moments on plutonium, and their order, may be quite different, or they may vanish.", "A distortion to a lower symmetry strains the crystal by up to 0.2%, which is averaged out in the structure that is given."]}, "run_times": {"this_property": ["Our DFT code, r²SCAN+rVV10 single point with density of states, 2 runs (16 atoms, 8×8×8 k-mesh for the density of states, spin-polarised): 2.8 min (5×5×5 k-mesh) and 11 min (6×6×6 k-mesh) on 16 vCPUs."]}}